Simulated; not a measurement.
{"formula": "VRh5", "space_group": "Cmmm", "property": "electric field gradients and quadrupole couplings", "method": {"name": "r²SCAN", "program": "dft", "known_error": "In our tests on 74 crystals, 83 quadrupole couplings of various elements lay typically 10% from the measured ones, and within 25% four times in five, though small ones can be far off."}, "notes": ["The gradients are for atoms at rest. Vzz is the tensor's principal value of largest size. A coupling is the size of eQVzz/h, for the isotope's tabulated quadrupole moment Q (Stone, IAEA, INDC(NDS)-0833, 2021). A site's number counts its element's sites in the structure's order."], "caution": "Some of these results are doubtful; see the notes after them.", "structure": {"cell": {"a": 3.786, "b": 11.286, "c": 3.803}, "sites": [["V", "2a", 0, 0, 0], ["Rh", "2c", 0.5, 0, 0.5], ["Rh", "4i", 0, 0.3395, 0], ["Rh", "4j", 0, 0.1642, 0.5]], "relaxed_in": "r²SCAN", "starting_structure": "a calculated one from the Open Quantum Materials Database"}, "values": {"sites": {"V": {"Vzz_1e21_V_per_m2": 1.09, "asymmetry": 0.67, "Vzz_axis": "along c", "isotope": "51V", "quadrupole_coupling_size_MHz": 1.37, "highest_NQR_line_MHz": 0.279}, "Rh1": {"Vzz_1e21_V_per_m2": -3.02, "asymmetry": 0.27}, "Rh2": {"Vzz_1e21_V_per_m2": 1.7, "asymmetry": 0.97}, "Rh3": {"Vzz_1e21_V_per_m2": -1.84, "asymmetry": 0.77}}}, "ground_state": {"method": "r²SCAN", "program": "dft", "energy_above_hull_meV_per_atom": 0, "magnetic_order": "none"}, "notes_on_the_results": {"notes": ["By Löwdin's projections, V's d orbitals hold 3.76 electrons, and dxy + dx²−y² − (dxz + dyz)/2 − dz² is +0.04, with z along the axis of Vzz. These counts move charge from anions to cations, so they compare only between sites with like neighbours, and to about 0.03 electron. A positive imbalance makes Vzz more positive, but uneven p orbitals, which aren't counted, often outweigh it.", "At Rh1, Rh2 and Rh3, a coarser mesh of k-points may change the gradient by up to a quarter, or by 0.04 × 10²¹ V/m² where it is small.", "Where the asymmetry is near 1, Vzz's sign and axis say little."]}, "run_times": {"this_property": ["r²SCAN single point with electric field gradients (6 atoms, 4,500 k-points): 17 s on 16 vCPUs (AMD EPYC).", "r²SCAN single point with electric field gradients (6 atoms, 2,304 k-points): 40 s on 4 vCPUs (AMD EPYC).", "r²SCAN single point (6 atoms, 972 k-points): 10 s on 4 vCPUs (AMD EPYC).", "Together these used 7.9 vCPU-minutes."]}}